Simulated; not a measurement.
{"formula": "BaSrPt2", "space_group": "P-6m2", "property": "plasma frequency and Fermi velocity", "method": {"name": "r²SCAN", "program": "The DFT code and BoltzTraP2 26.3.1", "known_error": "In our tests on 28 metals, its plasma frequencies missed the measured ones by 13% in the median and were mostly too high, most of all in the magnets Fe and FeSn, at 1.7 and 2.6 times the measured."}, "notes": ["BoltzTraP2 interpolated the bands from 6525 irreducible k-points. The sums over the Fermi surface are at 300 K, without spin–orbit coupling. The plasma frequency is Drude's, unscreened. All electrons are taken to have one mean free path λ, which isn't calculated. Correlations that make electrons heavier are left out."], "structure": {"cell": {"a": 4.965, "c": 5.442}, "sites": [["Ba", "1a", 0, 0, 0], ["Sr", "1d", "1/3", "2/3", 0.5], ["Pt", "2i", "2/3", "1/3", 0.2519]], "relaxed_in": "r²SCAN", "starting_structure": "a calculated one from the Open Quantum Materials Database"}, "values": {"plasma_frequency_eV": 1.62, "rms_fermi_velocity_1e5_m_per_s": 3.77, "resistivity_times_mean_free_path_1e-16_ohm_m2": 85.0, "lowest_plasma_frequency_eV": 1.39, "highest_plasma_frequency_eV": 1.99, "resistivity_times_mean_free_path_along_best_axis_1e-16_ohm_m2": 59.9, "resistivity_times_mean_free_path_along_worst_axis_1e-16_ohm_m2": 108}, "ground_state": {"method": "r²SCAN", "program": "dft", "energy_above_hull_meV_per_atom": 16, "magnetic_order": "none"}, "notes_on_the_results": {"notes": ["The plasma frequency is 1.39 eV in the ab plane and 1.99 along c, with a root mean square of 1.62. On their own k-mesh, these sums have 0.20 states per eV and atom at the Fermi level.", "The resistivity times λ is 108 × 10⁻¹⁶ Ω m² in the ab plane and 59.9 along c, with a harmonic mean of 85.0.", "The remaining notes are on the crystal's structure and ground state.", "Spin–orbit coupling takes the ground state's density of states at the Fermi level from 0.23 to 0.16 per eV per atom."]}, "run_times": {"this_property": ["r²SCAN single point with band energies, 8 runs (4 atoms, 448 k-points): from 10 s (bands at 70 k-points) to 27 s (bands at 320 k-points) on 4 vCPUs (AMD EPYC), summing to 2.5 min.", "r²SCAN single point with band energies, 5 runs (4 atoms, 448 k-points): from 12 s (bands at 910 k-points) to 27 s (bands at 2,394 k-points) on 16 vCPUs (AMD EPYC), summing to 1.9 min.", "BoltzTraP2, band interpolation and Boltzmann transport, 5 runs (4 atoms): from 4 s (2 bands, 70 irreducible k-points) to 52 s (3 bands, 2,394 irreducible k-points) on 4 vCPUs (AMD EPYC), summing to 74 s.", "BoltzTraP2, band interpolation and Boltzmann transport (4 atoms, 3 bands, 6,525 irreducible k-points): 4.1 min on 32 vCPUs (AMD EPYC).", "Together these used 2.9 vCPU-hours."]}}